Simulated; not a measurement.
{"formula": "Ba5La", "space_group": "P2/m", "property": "relaxed structure and formation energy", "method": {"name": "r²SCAN", "program": "dft", "known_error": "On alloys and other crystals with few anions or none in our tests, it missed measured formation enthalpies by 0.05 eV per atom and volumes by 1.5% on average. Its competing phases and elements may have used any of our builds. Put on one zero, their energies agreed within 0.13 meV per atom in nine of ten, but about one magnetic run in fifty ended in another state."}, "notes": ["A learned potential took the relaxation's first steps, and DFT finished it. No distortion of lower symmetry was looked for, except any that an order of spins or orbitals brings, so the crystal may be unstable against one.", "The hull is built from a list of measured and predicted phases of these elements, in the same method. Most of those were relaxed by a learned potential and then loosely by DFT, which in a few left the potential's cell as it was.", "The states at the Fermi level are averaged over about 0.1 eV.", "A label such as Ba1 counts that element's sites, in the structure's order.", "Our list of phases has no other structure of this formula, so none was compared.", "r²SCAN can give a metal moments that are too large, or that the real one lacks, and can choose the wrong order."], "values": {"formation_energy_eV_per_atom": 0.089, "energy_above_hull_meV_per_atom": 89, "cohesive_energy_eV_per_atom": 2.26, "band_gap_eV": 0.0, "states_at_fermi_level_per_eV_per_atom": 1.02, "unenhanced_sommerfeld_coefficient_mJ_per_K2_per_mol_of_atoms": 2.4, "density_g_per_cm3": 3.81, "volume_Å3_per_atom": 59.93, "magnetic_order": "antiferromagnetic", "kind_of_order_is_decided_in_this_method": true, "net_moment_μB_per_formula_unit": 0.0, "dimensions_of_bonding": 3, "is_polar": false, "nearest_neighbours_Å": {"Ba–La": 4.04, "Ba–Ba": 4.23}, "neighbours": {"Ba1": "4 La at 4.16 Å and 8 Ba (4 at 4.31, 2 at 4.73 and 2 at 4.74 Å)", "Ba2": "4 La at 4.36 Å and 10 Ba at 4.38 to 4.90 Å", "Ba3": "2 La at 4.10 Å and 10 Ba at 4.26 to 4.90 Å", "Ba4": "2 La at 4.04 Å and 9 Ba at 4.23 to 4.74 Å", "Ba5": "12 Ba at 4.29 to 4.98 Å and 1 La at 4.82 Å", "Ba6": "12 Ba at 4.23 to 4.98 Å", "La": "9 Ba at 4.04 to 4.82 Å and 2 La at 4.73 Å"}, "lowest_mixture_of_other_formulas": [{"formula": "Ba", "share_of_atoms": 0.833}, {"formula": "La", "share_of_atoms": 0.167}], "energy_above_that_mixture_meV_per_atom": 89}, "structure": {"cell": {"a": 11.365, "b": 4.733, "c": 14.154, "beta": 109.16}, "sites": [["Ba", "1a", 0, 0, 0], ["Ba", "1c", 0, 0, 0.5], ["Ba", "2m", 0.3048, 0, 0.3231], ["Ba", "2m", 0.3111, 0, 0.8196], ["Ba", "2n", 0.3348, 0.5, 0.0794], ["Ba", "2n", 0.3435, 0.5, 0.5819], ["La", "2n", 0.0068, 0.5, 0.7603]], "relaxed_in": "r²SCAN", "before_relaxation": {"source": "a calculated one from the Alexandria database", "space_group": "Cmmm", "cell": {"a": 6.909, "b": 20.742, "c": 4.761}, "sites": [["Ba", "2a", 0, 0, 0], ["Ba", "4i", 0, 0.3436, 0], ["Ba", "4j", 0, 0.1684, 0.5], ["La", "2c", 0.5, 0, 0.5]]}}, "notes_on_the_results": {"notes": ["The crystal's relaxation began in space group Cmmm with 6 atoms in the primitive cell, and didn't keep that symmetry.", "The formation energy is relative to bcc Ba and double hcp La."]}, "run_times": {"relaxation_and_ground_state": ["The learned potential PET-MAD, first guess at the structure, which DFT may not use (6 atoms): 12 s on 4 vCPUs (AMD EPYC).", "r²SCAN single point, 7 runs: from 9 s (6 atoms, 96 k-points, light settings) to 2.5 min (12 atoms, 48 k-points, spin-polarised, light settings) on 4 vCPUs, summing to 6.8 min.", "r²SCAN single point, 5 runs (spin-polarised, light settings): from 20 s (6 atoms, 320 k-points) to 3.8 min (24 atoms, 80 k-points) on 16 vCPUs (AMD EPYC), summing to 7.0 min.", "r²SCAN relaxation, 5 runs (spin-polarised): from 43 s (6 atoms, 120 k-points, 6 steps) to 8.4 min (24 atoms, 132 k-points, 2 steps) on 16 vCPUs (AMD EPYC), summing to 19 min.", "r²SCAN single point with band energies (24 atoms, 132 k-points, bands at 62 k-points, spin-polarised): 7.7 min on 16 vCPUs (AMD EPYC).", "Together these used 9.5 vCPU-hours."]}}